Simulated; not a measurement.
{"formula": "BaGa2O4", "space_group": "P6_322", "property": "elastic stiffness", "method": {"name": "r²SCAN, from the stresses under small strains with the atoms relaxed, at 0 K", "program": "dft", "known_error": "In our tests of r²SCAN on semiconductors and insulators without moments, the bulk modulus was typically 6% from the measured one (167 crystals), and the shear modulus 4%, mostly too high (57)."}, "notes": ["The remaining notes are on the crystal's structure and ground state.", "The gap in r²SCAN is typically 20 to 30% too narrow, by our tests."], "caution": "Some of these results are doubtful; see the notes after them.", "values": {"bulk_modulus_GPa": null, "shear_modulus_GPa": null, "young_modulus_GPa": null, "poisson_ratio": null, "elastically_stable": null, "elastic_constants_GPa": null, "density_g_per_cm3": 5.08}, "structure": {"cell": {"a": 5.311, "c": 9.127}, "sites": [["Ba", "2b", 0, 0, 0.25], ["Ga", "4f", "1/3", "2/3", 0.0502], ["O", "2c", "1/3", "2/3", 0.25], ["O", "6g", 0.3314, 0, 0]], "relaxed_in": "r²SCAN", "starting_structure": "a calculated one from the Open Quantum Materials Database"}, "ground_state": {"method": "r²SCAN", "program": "dft", "energy_above_hull_meV_per_atom": 29, "magnetic_order": "none"}, "notes_on_the_results": {"notes": ["A strain of about 1% moves atoms by up to 0.80 Å, and that cell ends about 10 meV per atom below the relaxed crystal. So the crystal is unstable, or only a small barrier keeps it from a lower structure, and there are no reliable elastic constants. Atoms of the site O2, counting that element's sites in the structure's order, move furthest, one of them roughly along [111], under the strain ε₁ = −0.3%, ε₂ = −0.8%, ε₄ = −0.8%, ε₅ = +1.3%, ε₆ = −0.9% (x along a and y in the plane of a and b).", "A linear fit to the stresses all the same gives, in GPa, C₁₁ = 115, C₁₂ = 63.2, C₁₃ = 49.9, C₃₃ = 184, C₄₄ = −56.3 (atoms relaxed under strains of about 1%, x along a and y in the plane of a and b). By those the crystal would be mechanically unstable. These numbers may be far off, and don't count as results.", "That fit includes the lower structure's stress, so its numbers aren't this crystal's.", "The remaining notes are on the crystal's structure and ground state.", "The crystal lies 29 meV per atom above another structure of this formula, one built by analogy with a form of BaFe₂O₄, in space group Cmc2_1."]}, "run_times": {"this_property": ["r²SCAN relaxation in a fixed cell for the elastic constants, 3 runs (14 atoms, 144 k-points): from 14 s (3 steps) to 52 s (9 steps) on 16 vCPUs (AMD EPYC), summing to 1.9 min.", "r²SCAN relaxation in a fixed cell for the elastic constants (14 atoms, 144 k-points, 3 steps): 31 s on 4 vCPUs (AMD EPYC).", "Together these used 33 vCPU-minutes."]}}